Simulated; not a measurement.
{"formula": "NiTiO3", "space_group": "R3c", "property": "surface energy and band edges", "of": {"face": "(1 0 -1 4)", "terminations": ["half a plane of O, with O at 0.74 Å and Ni at 1.04 Å beneath it as cut", "half a plane of O, with O at 0.93 Å and Ti at 1.21 Å beneath it as cut"]}, "method": {"name": "r²SCAN+U (U = 2.4 eV on Ni and 1.4 eV on Ti) on a slab", "program": "dft"}, "notes": ["The cut leaves half of one plane on each side, and a face that ends in a whole plane can have very different values.", "The cut breaks 10.7 Ni–O (2.04 to 2.09 Å) and 10.7 Ti–O (1.86 to 2.14 Å) bonds per nm², for the two new faces together.", "The slab's two sides differ, so its energy and stress are their means, and any pair of numbers is in the order of the terminations.", "With a U, the d or f electrons at a face may have several states, and no other was sought.", "The slab is bare and stoichiometric. A learned potential (PET-OMat) chose its cut.", "The remaining notes are on the crystal's structure and ground state.", "In our tests on oxides of divalent Mn or Ni, the gap in r²SCAN with a U was mostly too narrow, by up to 1.8 eV.", "r²SCAN+U can choose the wrong magnetic order, or give one to a crystal that really has none."], "caution": "Some of these results are doubtful; see the notes after them.", "values": {"mean_surface_energy_J_per_m2": null, "ionisation_energy_eV": null, "electron_affinity_eV": null}, "structure": {"cell": {"a": 5.035, "c": 13.815}, "sites": [["Ni", "6a", 0, 0, 0], ["Ti", "6a", 0, 0, 0.2076], ["O", "18b", 0.0374, 0.3465, 0.2683]], "relaxed_in": "r²SCAN+U (U = 2.4 eV on Ni and 1.4 eV on Ti)", "starting_structure": "a calculated one from the Alexandria database", "slab": {"atoms": 120, "thickness_A": 16.2, "surface_cell": {"a": 8.96, "b": 8.96, "gamma": 68.3}}}, "ground_state": {"method": "r²SCAN+U", "program": "dft", "energy_above_hull_meV_per_atom": 10, "magnetic_order": "antiferromagnetic"}, "notes_on_the_results": {"notes": ["As cut, the slab has an electric field inside, from a polar cut or from charge that passes between its sides, and it wasn't relaxed. Another termination of this face needn't have one. Such a field tilts a slab's levels, and makes its energy depend on its thickness. So its figures are unreliable, and none is given as a value.", "The remaining notes are on the crystal's structure and ground state.", "The crystal lies 10 meV per atom above another structure of this formula, a measured one (COD 9007389) in space group R-3."], "on_the_method": {"known_error": "None applies, since it gives no value."}}, "run_times": {"this_property": ["The learned potential PET-OMat, first guess at the structure, which DFT may not use (10 atoms): 12 s on 4 vCPUs (AMD EPYC).", "The learned potential PET-OMat, screening and relaxations of candidate slabs, 5 runs (at most 96 atoms): from 76 s (1 face) to 5.9 min (13 faces) on 16 vCPUs, summing to 13 min.", "r²SCAN+U relaxation in a fixed cell, 4 runs (9 k-points, spin-polarised, cell with vacuum): from 67 s (50 atoms, 6 steps) to 3.1 min (70 atoms, 8 steps) on 16 vCPUs, summing to 7.3 min.", "r²SCAN+U single point, 20 runs (spin-polarised): from 8 s (20 atoms, 81 k-points) to 16 min (50 atoms, 110 k-points, cell with vacuum) on 16 vCPUs, summing to 63 min.", "r²SCAN+U single point, 4 runs (10 atoms, spin-polarised): from 15 s (96 k-points) to 37 s (120 k-points) on 4 vCPUs, summing to 98 s.", "r²SCAN+U single point (120 atoms, 49 k-points, spin-polarised, cell with vacuum): 24 min on 32 vCPUs (Intel Xeon).", "r²SCAN+U single point with band energies, 2 runs (70 atoms, 12 k-points, bands at 29 k-points, spin-polarised, cell with vacuum): 5.7 to 5.8 min each on 16 vCPUs (Intel Xeon).", "r²SCAN+U single point with band energies (10 atoms, 4×4×4 k-mesh, bands at 1 k-point, spin-polarised): 8 s on 4 vCPUs (Intel Xeon).", "HSE06 single point with band energies (10 atoms, 4×4×4 k-mesh, bands at 7 k-points, spin-polarised): 29 s on 16 vCPUs (AMD EPYC).", "HSE06 single point, 2 runs (50 atoms, 6 k-points, spin-polarised, cell with vacuum): 3.9 to 4.2 min each on 16 vCPUs.", "Together these used 40 vCPU-hours.", "These runs were for 7 cuts of its faces together."]}}